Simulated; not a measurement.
{"formula": "Y5GeAs4", "space_group": "I4/m", "property": "relaxed structure and formation energy", "method": {"name": "r²SCAN", "program": "dft", "known_error": "On compounds other than oxides and halides in our tests, it missed measured formation enthalpies by 0.06 eV per atom and volumes by 1.6% on average. Its competing phases and elements may have used any of our builds. Put on one zero, their energies agreed within 0.13 meV per atom in nine of ten, but about one magnetic run in fifty ended in another state."}, "notes": ["A learned potential took the relaxation's first steps, and DFT finished it. No distortion of lower symmetry was looked for, except any that an order of spins or orbitals brings, so the crystal may be unstable against one.", "The hull is built from a list of measured and predicted phases of these elements, in the same method. Most of those were relaxed by a learned potential and then loosely by DFT, which in a few left the potential's cell as it was.", "In our tests the cohesive energies of 22 transition metals missed by 0.4 eV per atom on average, and a compound carries its elements' errors in proportion.", "The states at the Fermi level are averaged over about 0.1 eV.", "A label such as Y1 counts that element's sites, in the structure's order.", "Our list of phases has no other structure of this formula, so none was compared."], "values": {"formation_energy_eV_per_atom": -1.592, "energy_above_hull_meV_per_atom": 56, "cohesive_energy_eV_per_atom": 5.19, "band_gap_eV": 0.0, "states_at_fermi_level_per_eV_per_atom": 0.36, "unenhanced_sommerfeld_coefficient_mJ_per_K2_per_mol_of_atoms": 0.85, "density_g_per_cm3": 5.47, "volume_Å3_per_atom": 24.8, "magnetic_order": "none", "dimensions_of_bonding": 3, "is_polar": false, "nearest_neighbours_Å": {"Y–As": 2.89, "Y–Ge": 2.91}, "neighbours": {"Y1": "2 Ge at 2.91 Å and 4 As at 2.92 Å", "Y2": "5 As (1 at 2.89, 2 at 2.91 and 2 at 2.92 Å) and 1 Ge at 2.94 Å", "Ge": "6 Y (2 at 2.91 and 4 at 2.94 Å) [octahedron]", "As": "6 Y (1 at 2.89, 2 at 2.91 and 3 at 2.92 Å)"}, "lowest_mixture_of_other_formulas": [{"formula": "YAs", "space_group": "Fm-3m", "share_of_atoms": 0.8, "formation_energy_eV_per_atom": -1.816, "structure_is_from": "the Materials Project"}, {"formula": "YGe", "space_group": "Cmcm", "share_of_atoms": 0.2, "formation_energy_eV_per_atom": -0.977, "structure_is_from": "the Materials Project"}], "energy_above_that_mixture_meV_per_atom": 56}, "structure": {"cell": {"a": 9.23, "c": 5.823}, "sites": [["Y", "2a", 0, 0, 0], ["Y", "8h", 0.1981, 0.3987, 0], ["Ge", "2b", 0, 0, 0.5], ["As", "8h", 0.0996, 0.6999, 0]], "relaxed_in": "r²SCAN", "before_relaxation": {"source": "a calculated one from the Alexandria database", "space_group": "I4/m", "cell": {"a": 9.239, "c": 5.837}, "sites": [["Y", "2a", 0, 0, 0], ["Y", "8h", 0.1978, 0.3986, 0], ["Ge", "2b", 0, 0, 0.5], ["As", "8h", 0.0998, 0.6996, 0]]}}, "notes_on_the_results": {"notes": ["Through its 4 As, Y1 shares edges with 4 Y, and corners with 12 Y (Y–As–Y 90 to 180°). Through its 5 As, Y2 shares edges with 8 Y, and corners with 9 Y (Y–As–Y 90 to 180°). That count leaves out Ge.", "The formation energy is relative to hcp Y (ferromagnetic in r²SCAN, unlike the real metal; the moments lower that metal by about 40 meV per Y atom), diamond Ge and black As (not its usual form).", "No lower state came from starting with parallel or opposed spins."]}, "run_times": {"relaxation_and_ground_state": ["The learned potential PET-MAD, first guess at the structure, which DFT may not use (10 atoms): 11 s on 4 vCPUs (Intel Xeon).", "r²SCAN single point, 7 runs (10 atoms): from 9 s (192 k-points, light settings) to 19 s (160 k-points, spin-polarised, light settings) on 4 vCPUs (AMD EPYC), summing to 1.7 min.", "r²SCAN single point, 3 runs (20 atoms, spin-polarised, light settings): from 10 s (80 k-points) to 38 s (96 k-points) on 16 vCPUs (AMD EPYC), summing to 68 s.", "r²SCAN relaxation (10 atoms, 160 k-points, 4 steps): 9 s on 16 vCPUs (AMD EPYC).", "r²SCAN single point with band energies (10 atoms, 180 k-points, bands at 125 k-points): 11 s on 16 vCPUs (AMD EPYC).", "Together these used 31 vCPU-minutes."]}}